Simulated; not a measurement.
{"formula": "Rb2Te5", "space_group": "C2/m", "property": "dielectric response", "method": {"name": "r²SCAN perturbation theory for the field, and r²SCAN+rVV10 finite displacements for the vibrations, at 0 K", "program": "dft", "known_error": "In our tests against measurements, in r²SCAN, electronic permittivities of main-group and closed-shell compounds were typically 4% too high (65 crystals), and static ones under 20 were 4% off (85, mostly measured at room temperature)."}, "notes": ["In our tests on crystals that have gaps under 1.5 eV and no Pb or Bi, the electronic permittivity was up to 40% off.", "The indices and the reflectance, at normal incidence, hold well below the gap and above the vibrations, and the polarisability is by Clausius and Mossotti's relation. A single permittivity is a mean over directions, and the single index and the reflectance follow from the mean electronic permittivity. The principal indices are listed lowest first, and the birefringence is their spread.", "Tensors have x along a and y in the plane of a and b, and a Born tensor is that of the atom at its site's listed position, with a row for each direction of the field. An element's sites are numbered in the structure's order.", "The listed frequencies are harmonic, at Γ and transverse, with each degenerate set given once. Stability away from Γ wasn't calculated.", "The values leave out spin–orbit coupling."], "caution": "The crystal's structure or ground state is in some doubt; see the notes after the results.", "values": {"static_permittivity": 19.9, "electronic_permittivity": 11.8, "ionic_permittivity": 8.08, "refractive_index": 3.44, "principal_refractive_indices": [2.95, 3.037, 4.193], "birefringence": 1.243, "reflectance_below_the_gap": 0.302, "electronic_polarisability_Å3_per_formula_unit": 50.9, "static_permittivity_tensor": [[17.4, 0, -2.6], [0, 17.2, 0], [-2.6, 0, 25.1]], "electronic_permittivity_tensor": [[10.5, 0, 3.0], [0, 8.7, 0], [3.0, 0, 16.3]], "born_charges_e": [{"site": "Rb", "mean": 1.36, "tensor": [[1.32, 0, -0.1], [0, 1.43, 0], [-0.22, 0, 1.34]]}, {"site": "Te1", "mean": 3.13, "tensor": [[2.95, 0, -2.65], [0, 4.62, 0], [-4.08, 0, 1.82]]}, {"site": "Te2", "mean": -1.47, "tensor": [[-1.4, -0.93, 0.71], [-0.81, -1.87, 0.66], [1.13, 0.78, -1.13]]}], "infrared_active_frequencies_cm-1": [49, 55, 57, 85, 87, 94, 98, 112, 168], "permittivity_that_each_adds": [0.44, 0.79, 0.47, 3.19, 1.29, 0.76, 1.1, 0.03, 0.0], "other_optical_frequencies_cm-1": [47, 50, 51, 60, 84, 96, 97, 111, 153], "highest_polar_longitudinal_frequency_cm-1": 169}, "structure": {"cell": {"a": 11.611, "b": 9.1, "c": 5.776, "beta": 116.96}, "sites": [["Rb", "4i", 0.3169, 0, 0.6438], ["Te", "2a", 0, 0, 0], ["Te", "8j", 0.093, 0.2415, 0.7596]], "relaxed_in": "r²SCAN+rVV10", "starting_structure": "a calculated one from the Materials Project"}, "ground_state": {"method": "r²SCAN+rVV10", "program": "dft", "energy_above_hull_meV_per_atom": 0, "magnetic_order": "none"}, "notes_on_the_results": {"notes": ["Of the 8.08 that the ions add to the mean permittivity, 3.19 comes from the vibration at 85 cm⁻¹ (kinetic energy 98% Te), 1.29 from that at 87 cm⁻¹ (59% Te and 41% Rb) and 1.10 from that at 98 cm⁻¹ (93% Te). The lowest vibration that adds 0.1 or more is at 49 cm⁻¹ (70% Te and 30% Rb), and adds 0.44. The polar vibrations' mean frequency, weighted by what each adds and taken over inverse squares, is 76 cm⁻¹.", "The lowest optical vibration's kinetic energy is 65% Te and 35% Rb, and the highest one's 100% Te.", "The structure's symmetry forbids piezoelectricity.", "The remaining notes are on the crystal's structure and ground state.", "In r²SCAN+rVV10, a gap as narrow as this crystal's is often half the real one, or less."]}, "run_times": {"this_property": ["r²SCAN+rVV10 finite-difference Γ-point phonons with their ground state (7 atoms, 147 k-points): 6.3 min on 16 vCPUs (AMD EPYC).", "r²SCAN DFPT permittivity and Born charges with their ground state (7 atoms, 147 k-points, 640-point k-mesh for the field's response in a reduced basis): 7.3 min on 16 vCPUs (AMD EPYC).", "Together these used 3.6 vCPU-hours."]}}